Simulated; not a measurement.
{"series": "Permittivity and gap: anatase TiO₂ with 1 Lu for Ti in 16 formula units, made neutral, in the lowest arrangement found, stress-free", "what_changes": "what makes it neutral", "about": "These values are gathered from the members' own records, and the series may have further members that aren't given here. A pair of members is compared in the methods that have both. The methods disagree on it if two put it in opposite orders, each by more than any stated margin, and it's otherwise too close to tell if one is within that margin. Signs are counted likewise. A percentage is null where the mean size is within the margin. Agreement between methods doesn't show that they're right.", "quantities": [{"quantity": "1000 over the mean static permittivity", "methods_and_checks": ["DFT in VASP at 0 K, in small ordered cells, from structures that the learned potential PET-MAD proposed. Each functional has its own relaxations. A ferroelectric cell's permittivity is that of one frozen domain. So a dopant or strain that makes it more polar can lower it here, and yet raise it at room temperature, by bringing the Curie point nearer. No such permittivity has a check against measurements. Of the checks against measurements that bear on such cells, r²SCAN+rVV10 passed 1 and missed 3, as the members' records say. It missed the check of changes with doping and alloying. A doped cell is one arrangement in one shape of cell, either of which can decide the sign of a change."], "members": [{"member": "1 F for O", "note": "By formal charges, its ions' shifts give a polarisation in µC/cm² of 1.8 in r²SCAN+rVV10, 1.9 in PBEsol and 1.7 in the LDA. Its own record lists a doubt.", "r²SCAN+rVV10": 16.1, "PBEsol": 18.0, "LDA": 18.3}, {"member": "1 Ta for Ti", "note": "As the cell repeats, its added Lu and Ta atoms form endless rows of sites under 4 Å apart. By formal charges, its ions' shifts give a polarisation in µC/cm² of 1.2 in r²SCAN+rVV10, 1.5 in PBEsol and 0.5 in the LDA. Its own record lists a doubt.", "r²SCAN+rVV10": 17.9, "PBEsol": 15.0, "LDA": 11.0}, {"member": "1 interstitial H", "note": "Its own record lists a doubt.", "r²SCAN+rVV10": 20.8, "PBEsol": 19.8, "LDA": 20.8}], "agreement": {"margin": 0.4, "all methods": {"on_each_member's_sign": {"agree": 3, "disagree": 0}, "on_each_pair's_order": {"agree": 2, "disagree": 1}}, "PBEsol against r²SCAN+rVV10": {"on_each_member's_sign": {"agree": 3, "disagree": 0}, "on_each_pair's_order": {"agree": 2, "disagree": 1}, "mean_difference": -0.667, "mean_absolute_difference_as_percent_of_the_mean_size": 10.6, "mean_absolute_difference_in_changes_between_members_as_percent_of_their_mean_size": 102.1}, "LDA against r²SCAN+rVV10": {"on_each_member's_sign": {"agree": 3, "disagree": 0}, "on_each_pair's_order": {"agree": 2, "disagree": 1}, "mean_difference": -1.57, "mean_absolute_difference_as_percent_of_the_mean_size": 16.6, "mean_absolute_difference_in_changes_between_members_as_percent_of_their_mean_size": 193.6}}}, {"quantity": "the permittivity between fields of ±1 MV/cm along the most polarisable axis", "methods_and_checks": ["DFT in VASP at 0 K, in small ordered cells, from structures that the learned potential PET-MAD proposed. Each functional has its own relaxations. Of the checks against measurements that bear on such cells, r²SCAN+rVV10 passed none and missed 1, as the members' records say. A doped cell is one arrangement in one shape of cell, either of which can decide the sign of a change."], "members": [{"member": "1 F for O", "note": "The field switches it in PBEsol. Its own record lists a doubt.", "r²SCAN+rVV10": 80.1, "PBEsol": 88.8, "LDA": 69.4}, {"member": "1 Ta for Ti", "note": "As the cell repeats, its added Lu and Ta atoms form endless rows of sites under 4 Å apart. Its own record lists a doubt.", "r²SCAN+rVV10": 69.7, "PBEsol": 78.1, "LDA": 63.2}, {"member": "1 interstitial H", "note": "The field switches it in r²SCAN+rVV10 and PBEsol. Its own record lists a doubt.", "r²SCAN+rVV10": 74.0, "PBEsol": 81.0, "LDA": 64.9}], "agreement": {"margin": 2.1, "all methods": {"on_each_member's_sign": {"agree": 3, "disagree": 0}, "on_each_pair's_order": {"agree": 2, "disagree": 0, "too_close_to_tell": 1}}, "PBEsol against r²SCAN+rVV10": {"on_each_member's_sign": {"agree": 3, "disagree": 0}, "on_each_pair's_order": {"agree": 3, "disagree": 0}, "mean_difference": 8.03, "mean_absolute_difference_as_percent_of_the_mean_size": 10.8, "mean_absolute_difference_in_changes_between_members_as_percent_of_their_mean_size": 16.3}, "LDA against r²SCAN+rVV10": {"on_each_member's_sign": {"agree": 3, "disagree": 0}, "on_each_pair's_order": {"agree": 2, "disagree": 0, "too_close_to_tell": 1}, "mean_difference": -8.77, "mean_absolute_difference_as_percent_of_the_mean_size": 11.8, "mean_absolute_difference_in_changes_between_members_as_percent_of_their_mean_size": 40.4}}}, {"quantity": "the gap, in eV", "methods_and_checks": ["DFT in VASP at 0 K, in small ordered cells, from structures that the learned potential PET-MAD proposed. Each functional has its own relaxations, but for the hybrids and any G₀W₀, which are on the r²SCAN+rVV10 structures. Of the checks against measurements that bear on such cells, HSE06 passed 1 and missed none, as the members' records say. A doped cell is one arrangement in one shape of cell, either of which can decide the sign of a change."], "members": [{"member": "1 F for O", "note": "Its own record lists a doubt.", "r²SCAN+rVV10": 2.56, "PBEsol": 2.17, "LDA": 2.14, "HSE06": 3.72, "dielectric-dependent hybrid": 3.62}, {"member": "1 Ta for Ti", "note": "As the cell repeats, its added Lu and Ta atoms form endless rows of sites under 4 Å apart. Its own record lists a doubt.", "r²SCAN+rVV10": 2.55, "PBEsol": 2.15, "LDA": 2.12, "HSE06": 3.69, "dielectric-dependent hybrid": 3.58}, {"member": "1 interstitial H", "note": "Its own record lists a doubt.", "r²SCAN+rVV10": 2.58, "PBEsol": 2.19, "LDA": 2.17, "HSE06": 3.73, "dielectric-dependent hybrid": 3.62}], "agreement": {"margin": 0.02, "all methods": {"on_each_member's_sign": {"agree": 3, "disagree": 0}, "on_each_pair's_order": {"agree": 1, "disagree": 0, "too_close_to_tell": 2}}, "PBEsol against r²SCAN+rVV10": {"on_each_member's_sign": {"agree": 3, "disagree": 0}, "on_each_pair's_order": {"agree": 1, "disagree": 0, "too_close_to_tell": 2}, "mean_difference": -0.393, "mean_absolute_difference_as_percent_of_the_mean_size": 15.3, "mean_absolute_difference_in_changes_between_members_as_percent_of_their_mean_size": 33.3}, "LDA against r²SCAN+rVV10": {"on_each_member's_sign": {"agree": 3, "disagree": 0}, "on_each_pair's_order": {"agree": 1, "disagree": 0, "too_close_to_tell": 2}, "mean_difference": -0.42, "mean_absolute_difference_as_percent_of_the_mean_size": 16.4, "mean_absolute_difference_in_changes_between_members_as_percent_of_their_mean_size": 66.7}, "HSE06 against r²SCAN+rVV10": {"on_each_member's_sign": {"agree": 3, "disagree": 0}, "on_each_pair's_order": {"agree": 1, "disagree": 0, "too_close_to_tell": 2}, "mean_difference": 1.15, "mean_absolute_difference_as_percent_of_the_mean_size": 44.9, "mean_absolute_difference_in_changes_between_members_as_percent_of_their_mean_size": 66.7}, "dielectric-dependent hybrid against r²SCAN+rVV10": {"on_each_member's_sign": {"agree": 3, "disagree": 0}, "on_each_pair's_order": {"agree": 1, "disagree": 0, "too_close_to_tell": 2}, "mean_difference": 1.04, "mean_absolute_difference_as_percent_of_the_mean_size": 40.7, "mean_absolute_difference_in_changes_between_members_as_percent_of_their_mean_size": 100.0}}}]}